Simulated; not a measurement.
{"formula": "Hf2CTe", "space_group": "R3m", "property": "orbital make-up of the electronic states", "method": {"name": "r²SCAN, with Löwdin's projections of the states", "program": "our DFT code", "known_error": "In our tests on 61 crystals, our DFT code and VASP agreed within 0.05 eV on a centre and 1 point on a share nine times in ten, but another choice of orbitals often changes a share by 10 to 60% of itself, and typically moves a centre by 0.1 eV, or by 0.3 for an early metal's d and 0.7 for a metal's p."}, "notes": ["Our DFT code projects the states on free atoms' orbitals, made orthogonal by Löwdin's method, and our own script averages over energy, so counts and shares are approximate.", "A shell's centre is the mean energy of the middle 80% of its filled states, over all its element's atoms, and its marks are the means around their 10% and 90% points. Its count includes its share of the bonds, so a formally empty shell has one too.", "Energies are from the Fermi level, and states are counted down to −17 eV. A shell may have gaps between its marks, so its centre is a mean and needn't be a level. Weight in a distant band can pull a mark far out, and the centre too.", "Densities of states are of both spins, and are converged to about 5%, except beside narrow peaks and in dips. Those at the Fermi level are averaged over about 0.1 eV, so beside a steep edge they take in its tail.", "The rest of the states lies in shells that aren't named, such as most elements' outer s, or in no orbital, as between the atoms. Most metals' empty p shells aren't projected on, so their neighbours' counts and shares take in part of that weight.", "These states are calculated without spin–orbit coupling, which would split Hf 5d and Te 5p."], "caution": "The crystal's structure or ground state is in some doubt; see the notes after the results.", "structure": {"cell": {"a": 3.504, "c": 19.783}, "sites": [["Hf", "3a", 0, 0, 0], ["Hf", "3a", 0, 0, 0.2157], ["C", "3a", 0, 0, 0.604], ["Te", "3a", 0, 0, 0.7734]], "relaxed_in": "r²SCAN", "starting_structure": "a calculated one from the Alexandria database"}, "values": {"filled_shells": {"Hf 5d": {"electrons_per_atom": 3.0, "centre_eV": null, "lower_mark_eV": null, "upper_mark_eV": -1.0}, "C 2p": {"electrons_per_atom": 3.3, "centre_eV": -3.99, "lower_mark_eV": -5.8, "upper_mark_eV": -2.8}, "Te 5s": {"electrons_per_atom": 1.6, "centre_eV": -12.92, "lower_mark_eV": -14.2, "upper_mark_eV": -9.6}, "Te 5p": {"electrons_per_atom": 4.3, "centre_eV": -4.56, "lower_mark_eV": -6.9, "upper_mark_eV": -1.9}}, "states_at_the_fermi_level_per_eV_per_atom": 0.17, "mean_states_per_eV_per_atom_in_ranges_from_the_fermi_level": {"−1.5 to 0 eV": 0.28, "−0.3 to 0 eV": 0.12, "0 to 0.3 eV": 0.2, "0 to 1.5 eV": 0.45}, "shares_at_the_fermi_level_percent": {"Hf 5d": 81, "C 2p": 7, "Te 5p": 4, "Te 5s": 1, "the rest": 6}, "states_at_the_fermi_level_per_eV_per_atom_of_its_element": {"Hf 5d": 0.27, "C 2p": 0.048, "Te 5s": 0.008, "Te 5p": 0.027}}, "ground_state": {"method": "r²SCAN", "program": "our DFT code", "energy_above_hull_meV_per_atom": 40, "magnetic_order": "none"}, "notes_on_the_results": {"notes": ["Part of Hf 5d lies far down, among the s bands, which pull its lower mark down to −9.7 eV, and can pull its centre too, which comes out at −3.73 eV, so neither is given as a value.", "Within 1.5 eV of the Fermi level the density of states, per eV and atom and averaged over about 0.1 eV, is highest (0.86) at +1.10 eV. It stays above half of that from +0.73 to +1.38 eV. Within 1.5 eV of the Fermi level it is lowest (0.080) at −0.35 eV.", "The remaining notes are on the crystal's structure and ground state.", "Another structure of this formula, one built by analogy with a form of Hf₂CS, in space group P6_3/mmc, lies 17 meV per atom below the crystal."]}, "run_times": {"this_property": ["Our DFT code, r²SCAN single point with density of states (4 atoms, 12×12×12 k-mesh, 22×22×22 k-mesh for the density of states): 47 s on 16 vCPUs (Intel Xeon)."]}}